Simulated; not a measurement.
{"formula": "InSb2Se3", "space_group": "P-3m1", "property": "surface energy and work function", "of": {"face": "(0 0 0 1)", "termination": "Se, with In at 1.29 Å beneath it as cut"}, "method": {"name": "r²SCAN+rVV10 on a slab", "program": "dft", "known_error": "In our r²SCAN tests, work functions were 0.2 eV too low on average and up to 0.7 (37 faces of 16 crystals), and five elements' mean surface energies within 21% of measurement; compounds' are untested."}, "notes": ["The surface stress is rough: in our test on one face of a metal, it went from 0.8 to 1.9 N/m with the mesh and the thickness.", "Layers, chains or molecules can stay where the learned potential left them, with forces under the limit, so the outer atoms' moves are unsure.", "The cut breaks no bond between nearest neighbours.", "The slab is bare and stoichiometric. A learned potential (PET-OMat) chose its cut and starting positions, from which r²SCAN+rVV10 relaxed it. A reconstruction may have been missed, and no other thickness was tried.", "The values leave out spin–orbit coupling.", "The remaining notes are on the crystal's structure and ground state.", "The ground state's two gaps alone don't show whether spin–orbit coupling has inverted the bands."], "caution": "The crystal's structure or ground state is in some doubt; see the notes after the results.", "values": {"surface_energy_J_per_m2": 0.14, "cleavage_energy_meV_per_A2": 17.8, "work_function_eV": 5.25, "tensile_surface_stress_averaged_over_directions_N_per_m": 0.2, "outer_atoms_move_out_from_slab_middle_A": {"Se": 0.0}}, "structure": {"cell": {"a": 4.046, "c": 23.286}, "sites": [["In", "2c", 0, 0, 0.1202], ["Sb", "2d", "1/3", "2/3", 0.2771], ["Sb", "2d", "1/3", "2/3", 0.5349], ["Se", "2c", 0, 0, 0.3428], ["Se", "2d", "1/3", "2/3", 0.0649], ["Se", "2d", "1/3", "2/3", 0.8024]], "relaxed_in": "r²SCAN+rVV10", "starting_structure": "a calculated one, made by putting other elements into a structure from the Materials Project or the Crystallography Open Database and relaxing it with the learned potential PET-OMat", "slab": {"atoms": 12, "thickness_A": 23.3, "surface_cell": {"a": 4.05, "b": 4.05, "gamma": 120.0}}}, "ground_state": {"method": "r²SCAN+rVV10", "program": "dft", "energy_above_hull_meV_per_atom": 26, "magnetic_order": "none"}, "notes_on_the_results": {"notes": ["Another cut of this face gives 0.16 J/m², as the mean of its two sides.", "The remaining notes are on the crystal's structure and ground state.", "The ground state's bands, in r²SCAN+rVV10, touch or overlap only slightly, and that functional can close a real gap."]}, "run_times": {"this_property": ["The learned potential PET-OMat, first guess at the structure, which DFT may not use (12 atoms): 10 s on 4 vCPUs (AMD EPYC).", "The learned potential PET-OMat, screening and relaxations of candidate slabs (at most 128 atoms, 14 faces): 9.0 min on 16 vCPUs (AMD EPYC).", "r²SCAN+rVV10 relaxation in a fixed cell, 2 runs (12 atoms, 81 k-points, cell with vacuum): 6 s (4 steps) and 10 s (6 steps) on 16 vCPUs (AMD EPYC).", "r²SCAN+rVV10 single point, 3 runs (12 atoms): from 6 s to 11 s (both of those: 196 k-points, cell with vacuum) on 16 vCPUs, summing to 25 s.", "r²SCAN+rVV10 single point with band energies (12 atoms, 196 k-points, bands at 16 k-points, cell with vacuum): 9 s on 16 vCPUs (AMD EPYC).", "Together these used 2.6 vCPU-hours.", "These runs were for 2 cuts of its faces together."]}}